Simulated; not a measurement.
{"formula": "W2As3", "space_group": "C2/m", "property": "plasma frequency and Fermi velocity", "method": {"name": "r²SCAN", "program": "The DFT code and BoltzTraP2 26.3.1", "known_error": "In our tests on 28 metals, its plasma frequencies missed the measured ones by 13% in the median and were mostly too high, most of all in the magnets Fe and FeSn, at 1.7 and 2.6 times the measured."}, "notes": ["BoltzTraP2 interpolated the bands from 861 irreducible k-points. The sums over the Fermi surface are at 300 K, without spin–orbit coupling. The plasma frequency is Drude's, unscreened. All electrons are taken to have one mean free path λ, which isn't calculated. Correlations that make electrons heavier are left out."], "values": {"plasma_frequency_eV": 2.38, "rms_fermi_velocity_1e5_m_per_s": 3.33, "resistivity_times_mean_free_path_1e-16_ohm_m2": 30.6, "lowest_plasma_frequency_eV": 2.09, "highest_plasma_frequency_eV": 2.66, "resistivity_times_mean_free_path_along_best_axis_1e-16_ohm_m2": 25.2, "resistivity_times_mean_free_path_along_worst_axis_1e-16_ohm_m2": 37.0}, "structure": {"cell": {"a": 13.349, "b": 3.319, "c": 9.614, "beta": 124.84}, "sites": [["W", "4i", 0.1529, 0, 0.3726], ["W", "4i", 0.2522, 0, 0.1274], ["As", "4i", 0.0854, 0, 0.8136], ["As", "4i", 0.3752, 0, 0.4542], ["As", "4i", 0.3942, 0, 0.8688]], "relaxed_in": "r²SCAN", "starting_structure": "a calculated one from the Materials Project"}, "ground_state": {"method": "r²SCAN", "program": "dft", "energy_above_hull_meV_per_atom": 0, "magnetic_order": "none"}, "notes_on_the_results": {"notes": ["The plasma frequency is 2.66 eV at 10° from a, 2.36 at 10° from the normal to the ab plane and 2.09 along b, with a root mean square of 2.38.", "The resistivity times λ is 25.2 × 10⁻¹⁶ Ω m² at 9° from a, 31.7 at 9° from the normal to the ab plane and 37.0 along b, with a harmonic mean of 30.6."]}, "run_times": {"this_property": ["r²SCAN single point with band energies, 5 runs (10 atoms, 288 k-points): from 11 s (bands at 128 k-points) to 36 s (bands at 861 k-points) on 16 vCPUs (AMD EPYC), summing to 1.7 min.", "BoltzTraP2, band interpolation and Boltzmann transport, 3 runs (10 atoms, 6 bands): from 3 s (128 irreducible k-points) to 5 s (861 irreducible k-points) on 4 vCPUs (AMD EPYC), summing to 11 s.", "Together these used 28 vCPU-minutes."]}}